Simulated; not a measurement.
{"formula": "RbNdMo2O8", "space_group": "Pbcn", "property": "point defect", "of": {"defect": "Mg on Nd's site"}, "method": {"name": "r²SCAN supercell at one k-point, searched from several starting structures in PBEsol, corrected for its size, and set against HSE06's band edges", "program": "VASP 6.6.1, with our DFT code for the band edges and the permittivity, and pydefect 0.10.1 for the correction", "known_error": "Twenty-four acceptors' levels were 0.26 eV from measured ones on average, and mostly too deep, and localised holes were up to 0.8 eV too deep; formation energies were 0.5 eV off for Schottky and Frenkel pairs, nearly all in halides, and a like calculation of neutral oxygen vacancies was 0.8 eV off."}, "notes": ["Charges from +1 to −1 were calculated, in a supercell of 96 atoms whose images lie 9.8 Å apart. There, at one mean-value k-point, away from Γ, VASP relaxed ten defect structures with PBEsol, and then, with r²SCAN, the best at each charge that the defect held. A relaxation stops, often at its first step in the second functional, once it is predicted to gain under 4 meV more in the first or 8 meV in the second, and that gain is counted. One that runs out of steps may have up to 50 meV left. The size correction (after Kumagai and Oba) uses a static permittivity taken as 6.3 to 10.4 by axis. In our DFT code's perturbation theory with r²SCAN a polar vibration is too near zero in frequency to fix the permittivity, and that vibration is taken as real and very soft.", "Aligned by the mean electrostatic potential, HSE06's valence-band top lies 0.70 eV below r²SCAN's, and its conduction-band bottom 0.36 eV above r²SCAN's, whose gap is 4.07 eV with the supercell's settings. The 4f electrons of Nd are held in the core, so any band edge, level or trapping that they would bring is left out. Unless it is said below, a deep level stays put while those edges move, so its depth changes by that edge's shift.", "This Mg has no valence electron left to give once the defect's charge is −1, so at +1 the further holes are on the host's atoms. Only the nearest neighbours are listed, so longer bonds may be left out. In such a compound of Mo, HSE06's gap may be too wide as well as too narrow, and the levels' depths err with it. The edges' error also passes into the formation energies of charged states, and of those with a shallow or localised carrier.", "The remaining notes are on the crystal's structure and ground state.", "Nd is calculated as trivalent, with its 4f electrons held in the core, so their moment and levels are left out. Its PAW file is pslibrary's, regenerated with an added f projector that was set by agreement with VASP.", "The gap in r²SCAN is usually too narrow, but the 4f levels that are left out, above all Pr's and Tb's, can really lie inside a wide gap, and make the real one narrower still."], "caution": "Some of these results are doubtful; see the notes after them.", "structure": {"cell": {"a": 5.184, "b": 19.056, "c": 8.261}, "sites": [["Rb", "4c", 0, 0.2299, 0.25], ["Nd", "4c", 0, 0.9933, 0.25], ["Mo", "8d", 0.0197, 0.3995, 0.5158], ["O", "8d", 0.1034, 0.3156, 0.9748], ["O", "8d", 0.2348, 0.4091, 0.683], ["O", "8d", 0.2205, 0.4015, 0.3431], ["O", "8d", 0.2452, 0.4629, 0.0011]], "relaxed_in": "r²SCAN", "starting_structure": "a measured one from the Crystallography Open Database"}, "values": {"host_band_gap_eV": 5.13, "stable_charges": [1, 0, -1], "transition_levels": [{"charges": "+1/0", "above_valence_band_eV": null, "below_conduction_band_eV": null}, {"charges": "0/-1", "above_valence_band_eV": 1.57, "below_conduction_band_eV": 3.56, "kind": "hole localised at the defect"}], "formation_energy_with_fermi_level_at_valence_band_top_eV": {"+1": 1.69, "0": 1.88, "-1": 3.45}, "formation_energy_with_fermi_level_in_mid_gap_eV": 0.88, "growth_for_these_energies": {"favours_the_defect": "most", "chemical_potentials_from_elements_at_0_K_eV": {"Mg": -5.4, "Nd": -8.96}, "in_equilibrium_with": ["O₂ gas at 1000 K and 1 bar", "solid MgMoO₄ from the Materials Project", "solid Rb₂Mo₃O₁₀ from the Materials Project", "solid Rb₂Mg₂Mo₃O₁₂ from the Materials Project"]}, "unpaired_electrons_outside_4f_shells": {"+1": 0, "0": 1, "-1": 0}, "capture_of_a_carrier": {"charge_before": 0, "captures": "electron", "zero_phonon_line_eV": 3.56, "relaxation_energy_eV": 1.69, "mean_phonon_energy_meV": 58, "huang_rhys_factor": null, "classical_barrier_to_nonradiative_capture_eV": 0.52, "emission_peak_if_radiative_eV": 1.87, "emission_width_at_300_K_eV": 0.82}}, "ground_state": {"method": "r²SCAN", "program": "our DFT code", "energy_above_hull_meV_per_atom": 0, "magnetic_order_without_4f_moments": "none"}, "notes_on_the_results": {"notes": ["The level (+1/0) isn't settled, since if the localised hole comes out too deep, it comes out too near the valence band. The crossing (+1/−1) doesn't depend on that, and lies 0.88 eV above the valence-band top. At the level (0/−1) the hole is localised on a single O (one with 1 Mg and 1 Mo neighbours). Its energy is taken from the orbital that it empties, in the distorted cell with that orbital filled, since r²SCAN would spread it out, and moves with the valence-band top from r²SCAN to HSE06.", "At a charge of −1, it has 6 O at 2.07 to 2.29 Å, where Nd had 8 O at 2.38 to 2.60 Å (of which 2 O are now 3.16 to 3.28 Å away), and lies 0.5 Å off the site. At a charge of +1, it has 6 O at 2.02 to 2.24 Å, where Nd had 8 O at 2.38 to 2.60 Å (of which 2 O are now 3.56 Å away), and lies 0.5 Å off the site, and 7 O atoms have moved 0.7 to 0.9 Å off their sites, and two O have formed a bond of 1.53 Å. At a charge of 0 the defect has the localised hole. 62% of its orbital is on one O, with 28% in all on two more O nearby. The first O's bond to Mo, of 1.76 Å, lengthens by 0.15 Å, and its bond to Mg, of 2.07 Å, lengthens by 0.07 Å. The O moves 0.20 Å relative to those neighbours. Farther out, one O at 2.79 Å moves most, by 0.54 Å inwards.", "At a charge of 0 the defect can capture an electron from the conduction-band bottom, which frees 3.56 eV. The atoms then move, by 6.6 amu^½ Å in mass-weighted distance, and give 1.69 eV to phonons, so the emission peaks at 1.87 eV. Of that relaxation, 0.28 eV is the correction for the cell's size, mostly for the ions' polarisation beyond it. The motion and its forces are only those within the cell. By the forces that set off that motion, the phonons' mean energy is 58 meV, and so the Huang–Rhys factor is 29. That makes the band 0.74 eV wide at half its height in the cold, and 0.82 eV at 300 K. The two states' parabolas cross 0.52 eV up, which is the classical barrier to capture without light. Any error in HSE06's gap passes into these energies. Stiff modes rule the phonons' mean energy, and far softer ones the atoms' motion, so that Huang–Rhys factor can't be trusted. The electron is taken from its band's edge, though by this method it first traps itself in this crystal, by 0.72 eV, which would lower the zero-phonon line by as much. In our tests in GaN, this method's emission peaks were 0.15 to 0.9 eV too low.", "By this method a hole also traps itself in the perfect crystal, by 0.89 eV, so no more than the rest of its depth binds it to the defect.", "These numbers aren't settled, and are only for information. Counted from the valence-band top, the runs put the level (+1/0) at 0.19 eV.", "O₂ is taken as no richer than at 1000 K and 1 bar, and all else is at 0 K. With the Fermi level less than 1.68 eV below the conduction-band bottom its energy is below zero, so it would form until it had pushed the Fermi level back."]}, "run_times": {"this_property": ["Our DFT code, r²SCAN single point (48 atoms, 12 k-points): 31 s on 4 vCPUs (AMD EPYC).", "Our DFT code, HSE06 single point with band energies (48 atoms, 8 k-points, bands at 1 k-point): 2.8 min on 32 vCPUs (AMD EPYC).", "Our DFT code, r²SCAN single point with band energies (48 atoms, 24 k-points, bands at 4 k-points): 17 s on 16 vCPUs (AMD EPYC).", "Our DFT code, r²SCAN DFPT Γ-point phonons, permittivity and Born charges with their ground state (48 atoms, 12 k-points): 29 min on 16 vCPUs (AMD EPYC).", "pydefect, finite-size charge corrections, 26 runs: 2 to 4 s each on 4 vCPUs, summing to 74 s.", "Its runs, timed or not, include those on the perfect crystal, and any on an element, but not those behind its hull of competing phases."]}}